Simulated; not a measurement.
{"formula": "LiBaLaCl6", "space_group": "P-31c", "property": "effective masses", "method": {"name": "r²SCAN+rVV10 without spin–orbit coupling or phonons, as the bare bands' conductivity masses, averaged over each edge's carriers at 300 K", "program": "The DFT code and BoltzTraP2 26.3.1"}, "notes": ["A carrier's mass is the harmonic mean over directions.", "The distance to the next band is the least at one k-point, among the states within 0.1 eV of the edge.", "Values are capped at 50 mₑ. A heavier mass is only rough, and the interpolation's noise can make it far too light.", "Coordinates of k are in the reciprocal axes of the conventional cell.", "The remaining notes are on the crystal's structure and ground state.", "The gap of a halide in r²SCAN+rVV10 is typically 25 to 35% too narrow, by our tests."], "caution": "Some of these results are doubtful; see the notes after them.", "structure": {"cell": {"a": 6.907, "c": 13.181}, "sites": [["Li", "2c", "1/3", "2/3", 0.25], ["Ba", "2b", 0, 0, 0], ["La", "2d", "2/3", "1/3", 0.25], ["Cl", "12i", 0.0223, 0.3728, 0.1344]], "relaxed_in": "r²SCAN+rVV10", "starting_structure": "a calculated one from the Alexandria database"}, "values": {"electron_mass_mₑ": "over 50", "electron_masses_by_direction_mₑ": {"in the ab plane": "over 50", "along c": "over 50"}, "electron_density_of_states_mass_mₑ": 46, "effective_density_of_conduction_states_at_300_K_per_cm3": 7.9e+21, "conduction_bottom_at": "M", "distance_to_the_next_conduction_band_eV": 0.0, "hole_mass_mₑ": 10, "hole_masses_by_direction_mₑ": {"in the ab plane": 21, "along c": 5.3}, "hole_density_of_states_mass_mₑ": 17, "effective_density_of_valence_states_at_300_K_per_cm3": 1.8e+21, "valence_top_at": "near k = (0.28, 0, 0)", "distance_to_the_next_valence_band_eV": 0.0}, "ground_state": {"method": "r²SCAN+rVV10", "program": "dft", "energy_above_hull_meV_per_atom": 112, "magnetic_order": "none"}, "notes_on_the_results": {"notes": ["The conduction band comes within 0.02 eV of its bottom at a point near k = (0.28, 0, 0) too.", "Electrons, whose edge lies at M: 960 mₑ in the ab plane and 790 along c, with a harmonic mean of 900. Their band comes within 0.02 eV of that edge at a point near k = (0.28, 0, 0), where the gap counts as direct. Their density-of-states mass, with all bands and valleys, is 46.3 mₑ. At the edge's own wavevector, the next band lies 0.01 eV higher. Among the states within 0.1 eV of the edge, that vertical distance falls to zero.", "HSE06 puts the conduction bottom near k = (0.67, −0.33, 0.33), so the electrons' masses may differ from these.", "With spin–orbit coupling the valence top is at Γ, so the holes' masses may differ from these.", "A check of the slopes at some points suggests that the interpolation makes the electrons about 10% too heavy.", "A check of the slopes at some points suggests that the interpolation makes the holes about 8% too heavy."], "on_the_method": {"known_error": "We have no test on bands as narrow as its electrons' and holes', whose masses depend strongly on the functional, and whose real carriers often hop as small polarons."}}, "run_times": {"this_property": ["r²SCAN+rVV10 single point with band energies, 5 runs (18 atoms, 32 k-points): from 8 s (bands at 24 k-points) to 29 s (bands at 320 k-points) on 16 vCPUs (Intel Xeon), summing to 92 s.", "r²SCAN+rVV10 single point with band energies (18 atoms, 32 k-points, bands at 1 k-point): 8 s on 4 vCPUs (Intel Xeon).", "BoltzTraP2, band interpolation and Boltzmann transport (18 atoms, 32 bands, 168 irreducible k-points): 6 s on 4 vCPUs (AMD EPYC).", "Together these used 25 vCPU-minutes."]}}